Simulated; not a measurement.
{"formula": "LaBiCu2O2Se2", "space_group": "P4mm", "property": "self-trapping of a carrier as a small polaron", "of": {"carrier": "electron"}, "method": {"name": "r²SCAN supercell at one k-point, searched from several distortions in PBEsol, with the carrier's self-interaction avoided by taking its energy from an orbital of the distorted, neutral cell and its forces from a run with a twentieth of it", "program": "VASP 6.6.1, with our DFT code for the permittivities", "known_error": "In 34 cases in oxides and halides, of which only three were free holes, it agreed with measurement on whether a carrier traps itself."}, "notes": ["A starting distortion around a single atom was calculated for Bi, La and Cu, and for no other element.", "Only a few of the crystal's bonds and sites were distorted, so a trap elsewhere isn't ruled out.", "The values leave out spin–orbit coupling.", "The remaining notes are on the crystal's structure and ground state.", "r²SCAN binds monovalent Cu in oxides too weakly against divalent Cu and the metal, by about 0.1 eV for each Cu atom in our test against measurement. So it makes Cu₂O unstable against CuO and Cu, though the real one is stable.", "The ground state's two gaps alone don't show whether spin–orbit coupling has inverted the bands.", "r²SCAN puts Cu's and Ag's filled d levels too high, so such a compound's gap is typically 0.6 to 1.1 eV too narrow, and can close.", "With spin–orbit coupling a gap in r²SCAN is usually too narrow, unless the bands are inverted, so it needn't be nearer the real one than the gap without."], "structure": {"cell": {"a": 3.994, "c": 8.902}, "sites": [["La", "1a", 0, 0, 0], ["Bi", "1b", 0.5, 0.5, 0.2795], ["Cu", "2c", 0.5, 0, 0.6483], ["O", "2c", 0.5, 0, 0.1498], ["Se", "1a", 0, 0, 0.4843], ["Se", "1b", 0.5, 0.5, 0.8223]], "relaxed_in": "r²SCAN", "starting_structure": "a calculated one from the Open Quantum Materials Database"}, "values": {"trapping_energy_eV": 0.0}, "ground_state": {"method": "r²SCAN", "program": "our DFT code", "energy_above_hull_meV_per_atom": 8, "magnetic_order": "none"}, "notes_on_the_results": {"notes": ["The supercell has 64 atoms, and its images lie 11.3 Å apart. In that cell, at one mean-value k-point, away from Γ, VASP relaxed four starting distortions with PBEsol, in which none bound the electron, and then the likeliest of them with r²SCAN. In r²SCAN, at that k-point, the undistorted cell's lowest empty orbital is 61% on Bi, 19% on Se, 10% on Cu and 8% on O, counting only what lies within spheres about the atoms, which would miss much of it if it is s-like.", "No self-trapped electron was found. From the likeliest starting structure it spread too far to count as localised in both functionals, even when the forces that it exerts on the atoms were artificially increased. So the trapping energy is given as 0. A large polaron, wider than the cell, isn't ruled out."]}, "run_times": {"this_property": ["Our DFT code, r²SCAN single point, 2 runs (8 atoms): 7 s (64 k-points) and 7 s (294 k-points) on 4 vCPUs (AMD EPYC).", "Our DFT code, r²SCAN DFPT permittivity and Born charges with their ground state (8 atoms, 64 k-points): 4.7 min on 4 vCPUs (AMD EPYC).", "Our DFT code, r²SCAN DFPT Γ-point phonons with their ground state (8 atoms, 64 k-points): 21 min on 4 vCPUs (AMD EPYC)."]}}